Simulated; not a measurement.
{"formula": "Ba2RhAuGe", "space_group": "P4/nmm", "property": "relaxed structure and formation energy", "method": {"name": "r²SCAN", "program": "dft", "known_error": "On alloys and other crystals with few anions or none in our tests, it missed measured formation enthalpies by 0.05 eV per atom and volumes by 1.5% on average. Its competing phases and elements may have used any of our builds. Put on one zero, their energies agreed within 0.13 meV per atom in nine of ten, but about one magnetic run in fifty ended in another state."}, "notes": ["The values with spin–orbit coupling rest on a further run, with no atom moved. All the others leave it out.", "The hull is built from a list of measured and predicted phases of these elements, in the same method. Most of those were relaxed by a learned potential and then loosely by DFT, which in a few left the potential's cell as it was.", "In our tests the cohesive energies of 22 transition metals missed by 0.4 eV per atom on average, and a compound carries its elements' errors in proportion.", "The states at the Fermi level are averaged over about 0.1 eV.", "A label such as Ba1 counts that element's sites, in the structure's order.", "The formation energy is relative to bcc Ba, fcc Rh, fcc Au and diamond Ge.", "Our list of phases has no other structure of this formula, so none was compared."], "values": {"formation_energy_eV_per_atom": -0.712, "energy_above_hull_meV_per_atom": 64, "cohesive_energy_eV_per_atom": 4.08, "band_gap_eV": 0.0, "states_at_fermi_level_per_eV_per_atom": 0.73, "unenhanced_sommerfeld_coefficient_mJ_per_K2_per_mol_of_atoms": 1.71, "density_g_per_cm3": 6.88, "volume_Å3_per_atom": 31.22, "magnetic_order": "none", "list_of_orders": [{"order": "parallel spins", "energy_meV_per_magnetic_atom": 0}, {"order": "no moments", "energy_meV_per_magnetic_atom": 3.1}], "formation_energy_with_spin_orbit_eV_per_atom": -0.71, "band_gap_with_spin_orbit_eV": 0.0, "states_at_fermi_level_with_spin_orbit_per_eV_per_atom": 0.69, "dimensions_of_bonding": 3, "is_polar": false, "nearest_neighbours_Å": {"Rh–Ge": 2.5, "Ba–Au": 3.14}, "neighbours": {"Ba1": "1 Au at 3.43 Å, 4 Ge at 3.47 Å and 4 Rh at 3.49 Å [1 more Ge at 3.89 Å]", "Ba2": "5 Au (4 at 3.14 and 1 at 3.42 Å) [square pyramid]", "Rh": "4 Ge at 2.50 Å, 4 Rh at 3.11 Å and 4 Ba at 3.49 Å", "Au": "6 Ba (4 at 3.14, 1 at 3.42 and 1 at 3.43 Å) [octahedron, angles 83 to 97°]", "Ge": "4 Rh at 2.50 Å and 4 Ba at 3.47 Å [1 more Ba at 3.89 Å]"}, "shortest_distances_of_other_pairs_Å": {"Ge–Ge": 3.91}, "lowest_mixture_of_other_formulas": [{"formula": "BaRhGe", "space_group": "P4/nmm", "share_of_atoms": 0.6, "formation_energy_eV_per_atom": -0.769, "structure_is_from": "OQMD"}, {"formula": "BaAu", "space_group": "Pnma", "share_of_atoms": 0.4, "formation_energy_eV_per_atom": -0.789, "structure_is_from": "the Materials Project"}], "energy_above_that_mixture_meV_per_atom": 64}, "structure": {"origin_choice": 2, "cell": {"a": 4.404, "c": 16.1}, "sites": [["Ba", "2c", 0.25, 0.25, 0.1681], ["Ba", "2c", 0.25, 0.25, 0.5937], ["Rh", "2a", 0.75, 0.25, 0], ["Au", "2c", 0.25, 0.25, 0.3812], ["Ge", "2c", 0.25, 0.25, 0.9265]], "relaxed_in": "r²SCAN", "before_relaxation": {"source": "a calculated one from the Alexandria database", "space_group": "P4/nmm", "origin_choice": 2, "cell": {"a": 4.473, "c": 15.965}, "sites": [["Ba", "2c", 0.25, 0.25, 0.1681], ["Ba", "2c", 0.25, 0.25, 0.595], ["Rh", "2a", 0.75, 0.25, 0], ["Au", "2c", 0.25, 0.25, 0.3813], ["Ge", "2c", 0.25, 0.25, 0.9256]]}}, "notes_on_the_results": {"notes": ["DFT reaches this structure both by itself and after a learned potential has taken the relaxation's first steps. No distortion of lower symmetry was looked for, except any that an order of spins or orbitals brings, so the crystal may be unstable against one.", "This is the lowest state found from six collinear starts. The list's distances and energies, per Rh, are from rougher runs with fewer k-points, on the structure relaxed from parallel spins. With the two compared states relaxed and with the full k-points, this state lies 0.7 meV per Rh below parallel spins."]}, "run_times": {"relaxation_and_ground_state": ["The learned potential PET-MAD, first guess at the structure, which DFT may not use (10 atoms): 9 s on 4 vCPUs (AMD EPYC).", "r²SCAN single point, 8 runs (10 atoms): from 18 s (128 k-points, light settings) to 76 s (128 k-points, spin-polarised, light settings) on 4 vCPUs (Intel Xeon), summing to 4.4 min.", "r²SCAN single point, 4 runs (spin-polarised): from 12 s (20 atoms, 64 k-points, light settings) to 24 s (10 atoms, 363 k-points) on 16 vCPUs, summing to 77 s.", "r²SCAN relaxation, 5 runs (10 atoms): from 8 s (144 k-points, 5 steps) to 16 s (144 k-points, spin-polarised, 6 steps) on 16 vCPUs, summing to 63 s.", "r²SCAN single point with band energies (10 atoms, 243 k-points, bands at 100 k-points): 13 s on 16 vCPUs (AMD EPYC).", "r²SCAN single point with density of states (10 atoms, 98 k-points, 784-point k-mesh for the density of states): 7 s on 16 vCPUs (AMD EPYC).", "r²SCAN+SOC single point with density of states (10 atoms, 98 k-points, 784-point k-mesh for the density of states): 23 s on 16 vCPUs (AMD EPYC).", "Together these used 67 vCPU-minutes."]}}